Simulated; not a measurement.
{"formula": "YZnPO", "space_group": "R-3m", "property": "point defect", "of": {"defect": "O on P's site"}, "method": {"name": "r²SCAN supercell at one k-point, searched from several starting structures in PBEsol, corrected for its size, and set against HSE06's band edges", "program": "VASP 6.6.1, with our DFT code for the band edges and the permittivity, and pydefect 0.10.1 for the correction", "known_error": "This sort of defect wasn't checked systematically, but donors' levels deeper than 0.1 eV were 0.4 eV from measured ones on average, and anion vacancies' 0.6 eV; formation energies were 0.5 eV off for Schottky and Frenkel pairs, nearly all in halides, and a like calculation of neutral oxygen vacancies was 0.8 eV off."}, "notes": ["Charges from +1 to −3 were calculated, in a supercell of 56 atoms whose images lie 10.3 Å apart. There, at one mean-value k-point, away from Γ, VASP relaxed 20 defect structures with PBEsol, and then, with r²SCAN, the best at each charge that the defect held. A relaxation stops, often at its first step in the second functional, once it is predicted to gain under 4 meV more in the first or 8 meV in the second, and that gain is counted. One that runs out of steps may have up to 50 meV left. The size correction (after Kumagai and Oba) uses a static permittivity of 16 to 21 by axis.", "Only the nearest neighbours are listed, so longer bonds may be left out.", "The remaining notes are on the crystal's structure and ground state.", "The gap in r²SCAN is typically 20 to 30% too narrow, by our tests."], "caution": "Some of these results are doubtful; see the notes after them.", "values": {"host_band_gap_eV": 2.04, "stable_charges": [1, -1, -3], "further_charges_may_be_stable": true, "transition_levels": [{"charges": "+1/-1", "above_valence_band_eV": 0.32, "below_conduction_band_eV": 1.72}, {"charges": "-1/-3", "above_valence_band_eV": 1.81, "below_conduction_band_eV": 0.24}], "formation_energy_with_fermi_level_at_valence_band_top_eV": {"+1": 1.53, "-1": 2.18, "-2": 4.04, "-3": 5.79}, "formation_energy_with_fermi_level_in_mid_gap_eV": 1.16, "growth_for_these_energies": {"favours_the_defect": "most", "chemical_potentials_from_elements_at_0_K_eV": {"O": -4.03, "P": -0.69}, "in_equilibrium_with": ["elemental Zn", "solid Y₂O₃ from the Materials Project", "solid Zn₃P₂ from the Materials Project"]}, "opposite_growth": {"chemical_potentials_from_elements_at_0_K_eV": {"O": -4.36, "P": -0.37}, "in_equilibrium_with": ["solid YZn₃P₃ from the Materials Project", "solid YP from the Materials Project", "solid ZnP₂ from the Materials Project"], "adds_to_formation_energy_eV": 0.66}, "capture_of_a_carrier": {"charge_before": -3, "captures": "hole", "zero_phonon_line_eV": 1.75, "relaxation_energy_eV": 0.38, "mean_phonon_energy_meV": 29, "huang_rhys_factor": null, "classical_barrier_to_nonradiative_capture_eV": 1.22, "emission_peak_if_radiative_eV": 1.37, "emission_width_at_300_K_eV": 0.35}}, "structure": {"cell": {"a": 3.875, "c": 30.299}, "sites": [["Y", "6c", 0, 0, 0.1203], ["Zn", "6c", 0, 0, 0.3037], ["P", "6c", 0, 0, 0.3877], ["O", "6c", 0, 0, 0.1945]], "relaxed_in": "r²SCAN", "starting_structure": "a calculated one from the Materials Project"}, "ground_state": {"method": "r²SCAN", "program": "our DFT code", "energy_above_hull_meV_per_atom": 0, "magnetic_order": "none"}, "notes_on_the_results": {"notes": ["Aligned by the mean electrostatic potential, HSE06's valence-band top lies 0.29 eV below r²SCAN's, and its conduction-band bottom 0.18 eV above r²SCAN's, whose gap is 1.57 eV with the supercell's settings. Unless it is said below, a deep level stays put while those edges move, so its depth changes by that edge's shift.", "The level (+1/−1) takes more than one electron at once (negative U), and there the charge 0 lies 0.30 eV higher by a hydrogen-like estimate. The level (−1/−3) takes more than one electron at once, but there the charge −2 lies 0.05 eV higher, so near that a negative U isn't shown.", "At a charge of +1, it has 3 Y at 2.25 Å, where P had 4 Zn at 2.36 to 2.54 Å and 3 Y at 3.00 Å (of which 4 Zn are now 3.11 to 3.88 Å away), and lies 1.1 Å off the site. At a charge of −1, it has 3 Y at 2.20 Å, where P had 4 Zn at 2.36 to 2.54 Å and 3 Y at 3.00 Å (of which 4 Zn are now 2.87 to 3.75 Å away), and lies 1.3 Å off the site. At a charge of −3, it has 1 Zn at 2.09 Å and 3 Y at 2.17 to 2.20 Å, where P had 4 Zn at 2.36 to 2.54 Å and 3 Y at 3.00 Å (of which 3 Zn are now 3.08 to 4.15 Å away), and lies 1.5 Å off the site, and one Zn atom has moved 1.4 Å towards the defect's site.", "At a charge of −3 the defect can capture a hole from the valence-band top, which frees 1.75 eV. The atoms then move, by 7.4 amu^½ Å in mass-weighted distance, and give 0.38 eV to phonons, so the emission peaks at 1.37 eV. Of that relaxation, 0.14 eV is the correction for the cell's size, mostly for the ions' polarisation beyond it. The motion and its forces are only those within the cell. By the forces that set off that motion, the phonons' mean energy is 29 meV, and so the Huang–Rhys factor is 13. That makes the band 0.25 eV wide at half its height in the cold, and 0.35 eV at 300 K. The two states' parabolas cross 1.2 eV up, which is the classical barrier to capture without light. Any error in HSE06's gap passes into these energies. This capture is at the level (−2/−3), 1.75 eV above the valence-band top and 0.29 eV below the conduction-band bottom. That isn't among the levels above, since the state at a charge of −2 misses being stable by 0.05 eV where it comes nearest. In that state, with one unpaired electron and 33% of the atoms' spin on two Zn, it has 3 Y at 2.18 Å, where P had 4 Zn at 2.36 to 2.54 Å and 3 Y at 3.00 Å (of which 4 Zn are now 2.71 to 3.94 Å away), and lies 1.4 Å off the site. Stiff modes rule the phonons' mean energy, and far softer ones the atoms' motion, so that Huang–Rhys factor can't be trusted. In our tests in GaN, this method's emission peaks were 0.15 to 0.9 eV too low.", "That near the conduction-band bottom, and at so high a charge, (−1/−3) may not lie in the gap at all, given the error of the correction for the cell's size.", "O₂ is taken as no richer than at 1000 K and 1 bar, and all else is at 0 K. With the Fermi level less than 0.11 eV below the conduction-band bottom its energy is below zero, so it would form until it had pushed the Fermi level back.", "The remaining notes are on the crystal's structure and ground state.", "Learned potentials relaxed some other structures of this formula and put them higher, and DFT didn't calculate them, so one may still be lower."]}, "run_times": {"this_property": ["Our DFT code, r²SCAN single point (8 atoms, 100 k-points): 6 s on 4 vCPUs (AMD EPYC).", "Our DFT code, HSE06 single point with band energies (8 atoms, 100 k-points, bands at 2 k-points): 32 s on 16 vCPUs (AMD EPYC).", "Our DFT code, r²SCAN single point with band energies (8 atoms, 169 k-points, bands at 4 k-points): 7 s on 4 vCPUs (AMD EPYC).", "Our DFT code, r²SCAN DFPT Γ-point phonons, permittivity and Born charges with their ground state (8 atoms, 121 k-points, further k-points of its own for the field's response): 25 s on 16 vCPUs (AMD EPYC).", "pydefect, finite-size charge corrections, 22 runs: 2 to 3 s each on 4 vCPUs (AMD EPYC), summing to 59 s.", "Its runs, timed or not, include those on the perfect crystal, and any on an element, but not those behind its hull of competing phases."]}}